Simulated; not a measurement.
{"formula": "HoHg", "space_group": "Pm-3m", "property": "orbital make-up of the electronic states", "method": {"name": "r²SCAN, with Löwdin's projections of the states", "program": "our DFT code", "known_error": "In our tests on 61 crystals, our DFT code and VASP agreed within 0.05 eV on a centre and 1 point on a share nine times in ten, but another choice of orbitals often changes a share by 10 to 60% of itself, and typically moves a centre by 0.1 eV, or by 0.3 for an early metal's d and 0.7 for a metal's p."}, "notes": ["Our DFT code projects the states on free atoms' orbitals, made orthogonal by Löwdin's method, and our own script averages over energy, so counts and shares are approximate.", "A shell's centre is the mean energy of the middle 80% of its filled states, over all its element's atoms, and its marks are the means around their 10% and 90% points. Its count includes its share of the bonds, so a formally empty shell has one too.", "Energies are from the Fermi level, and states are counted down to −17 eV. A shell may have gaps between its marks, so its centre is a mean and needn't be a level. Weight in a distant band can pull a mark far out, and the centre too.", "Densities of states are of both spins, and are converged to about 5%, except beside narrow peaks and in dips. Those at the Fermi level are averaged over about 0.1 eV, so beside a steep edge they take in its tail.", "The rest of the states lies in shells that aren't named, such as most elements' outer s, or in no orbital, as between the atoms. Most metals' empty p shells aren't projected on, so their neighbours' counts and shares take in part of that weight.", "The d shell of Ho is wide enough to take in part of the neighbours' states, so its weight in the filled states and at the Fermi level can be too high.", "These states are calculated without spin–orbit coupling, which would split Hg 5d.", "The remaining notes are on the crystal's structure and ground state.", "Ho is calculated as trivalent, with its 4f electrons held in the core, so their moment and levels are left out. Its PAW file is pslibrary's, regenerated with an added f projector that was set by agreement with VASP.", "The ground state's values with spin–orbit coupling are our DFT code's without it, plus the changes that VASP finds in r²SCAN, since our DFT code can't add it with our PAW files that hold 4f electrons in the core."], "values": {"filled_shells": {"Ho 5d": {"electrons_per_atom": 2.4, "centre_eV": -2.25, "lower_mark_eV": -6.8, "upper_mark_eV": -0.3}, "Hg 5d": {"electrons_per_atom": 9.8, "centre_eV": -7.87, "lower_mark_eV": -8.1, "upper_mark_eV": -7.5}}, "states_at_the_fermi_level_per_eV_per_atom": 0.65, "mean_states_per_eV_per_atom_in_ranges_from_the_fermi_level": {"−1.5 to 0 eV": 0.56, "−0.3 to 0 eV": 0.59, "0 to 0.3 eV": 1.12, "0 to 1.5 eV": 0.87}, "shares_at_the_fermi_level_percent": {"Ho 5d": 75, "Hg 5d": 3, "the rest": 23}, "states_at_the_fermi_level_per_eV_per_atom_of_its_element": {"Ho 5d": 0.97, "Hg 5d": 0.034}}, "structure": {"cell": {"a": 3.671}, "sites": [["Ho", "1a", 0, 0, 0], ["Hg", "1b", 0.5, 0.5, 0.5]], "relaxed_in": "r²SCAN", "starting_structure": "a measured one from the Crystallography Open Database"}, "ground_state": {"method": "r²SCAN", "program": "our DFT code", "energy_above_hull_meV_per_atom": 0, "magnetic_order_without_4f_moments": "none"}, "notes_on_the_results": {"notes": ["Within 1.5 eV of the Fermi level the density of states, per eV and atom and averaged over about 0.1 eV, is highest (1.55) at +0.30 eV. It stays above half of that from +0.08 to +0.42 eV. Within 1.5 eV of the Fermi level it is lowest (0.076) at +0.60 eV."]}, "run_times": {"this_property": ["Our DFT code, r²SCAN single point with density of states (2 atoms, 10×10×10 k-mesh, 18×18×18 k-mesh for the density of states): 6 s on 4 vCPUs (AMD EPYC)."]}}